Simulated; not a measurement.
{"formula": "Cs4Rb2SbAs", "space_group": "P-6m2", "property": "spin–orbit splittings at the band edges", "method": {"name": "r²SCAN with spin–orbit coupling", "program": "dft", "known_error": "In our tests on 11 semiconductors with no atom heavier than tellurium, r²SCAN's split-off energies were typically 5% under the measured ones (in Carrier and Wei, arXiv:cond-mat/0403409), while its gaps are usually too narrow, and its spin splittings have had only one test against measurement (Sakano et al., arXiv:1205.3005)."}, "notes": ["The bands, and so the gap, were made self-consistent with spin–orbit coupling, with no atom moved."], "caution": "The crystal's structure or ground state is in some doubt; see the notes after the results.", "values": {"r²SCAN_gap_without_the_coupling_eV": 0.34, "r²SCAN_gap_with_the_coupling_eV": 0.33, "valence_top_at": "M", "conduction_bottom_at": "Γ", "valence_spin_splitting_meV": 0, "valence_spin_splitting_coefficient_α_eV_Å": "under 0.05", "conduction_spin_splitting_meV": 0, "conduction_spin_splitting_coefficient_α_eV_Å": "under 0.05"}, "structure": {"cell": {"a": 6.219, "c": 11.519}, "sites": [["Cs", "2g", 0, 0, 0.3376], ["Cs", "2h", "1/3", "2/3", 0.1718], ["Rb", "1e", "2/3", "1/3", 0], ["Rb", "1f", "2/3", "1/3", 0.5], ["Sb", "1a", 0, 0, 0], ["As", "1d", "1/3", "2/3", 0.5]], "relaxed_in": "r²SCAN+rVV10", "starting_structure": "a calculated one from the Open Quantum Materials Database"}, "ground_state": {"method": "r²SCAN+rVV10", "program": "dft", "energy_above_hull_meV_per_atom": 16, "magnetic_order": "none"}, "notes_on_the_results": {"notes": ["Without the coupling, neither edge is a threefold level that lies clear of the other bands, so no split-off energy is given.", "Spins at the valence edge: the band's two branches lie within 1 meV of each other. Near M they have no splitting that is linear in k, or one with a coefficient under 0.05 eV Å. The fit gives about 0.027, which is too small to be resolved here.", "Spins at the conduction edge: the band's two branches lie within 1 meV of each other. Near Γ they have no splitting that is linear in k, or one with a coefficient under 0.05 eV Å.", "The remaining notes are on the crystal's structure and ground state.", "In r²SCAN+rVV10, a gap as narrow as this crystal's is often half the real one, or less."]}, "run_times": {"this_property": ["r²SCAN single point, 2 runs (8 atoms): 18 s (32 k-points) and 42 s (144 k-points) on 4 vCPUs (Intel Xeon).", "r²SCAN single point with band energies, 3 runs (8 atoms, 75 k-points): from 13 s (bands at 10 k-points) to 51 s (bands at 56 k-points) on 4 vCPUs (Intel Xeon), summing to 79 s.", "r²SCAN+SOC single point with band energies (8 atoms, 75 k-points, with a search for the band edges over many further k-points): 22 s on 16 vCPUs (AMD EPYC).", "Together these used 15 vCPU-minutes."]}}